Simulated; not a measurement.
{"material": "amorphous Al₆₅Ti₁₉Sr₁₆ oxide", "nominal_atomic_percent": {"Al": 25.84, "O": 60.24, "Sr": 6.36, "Ti": 7.55}, "how_its_cells_were_made": "The learned potential PET-MAD-S 1.6 cooled 6 melts of about 101 atoms (starting temperature 3100 to 3500 K) at 68 to 76 K/ps, with its pressure corrected to DFT's, to 45% of their starting temperature, and then to 300 K in a few ps. VASP, in r²SCAN+rVV10 without spin, then relaxed each glass's atoms and volume at 0 K. Springs kept the hot anions from pairing. So fast a quench leaves more disorder than a real glass has, and the composition may really crystallise or unmix.", "cell": "Number 2 of 6. One cell's values scatter about the glass's.", "atoms_in_the_cell": {"Al": 26, "O": 60, "Sr": 7, "Ti": 7}, "structure": {"method": "A learned potential's quench, last relaxed in r²SCAN+rVV10 by our DFT code.", "cubic_cell_side_angstrom": 10.864, "positions_angstrom": {"Al": [[4.78, 8.38, 8.92], [9.11, 5.43, 2.97], [7.65, 6.24, 0.41], [10.2, 1.41, 0.35], [1.2, 1.3, 2.9], [5.15, 2.65, 1.44], [0.44, 7.99, 6.17], [1.78, 5.75, 1.69], [2.81, 9.95, 7.15], [8.36, 9.56, 5.55], [4.29, 3.21, 9.23], [1.9, 9.16, 2.26], [1.53, 4.29, 9.68], [3.96, 10.72, 1.99], [5.42, 0.35, 5.96], [2.54, 6.82, 4.37], [10.19, 10.05, 3.76], [7.21, 0.8, 0.95], [5.9, 7.32, 5.91], [6.39, 8.75, 0.66], [4.55, 5.45, 10.52], [3.56, 7.66, 0.73], [10.19, 4.39, 0.79], [6.66, 9.73, 3.51], [8.48, 2.31, 2.64], [4.26, 8.9, 4.44]], "O": [[4.03, 1.54, 9.14], [3.77, 9.83, 8.67], [3.94, 7.19, 9.89], [6.76, 10.5, 5.15], [7.69, 7.99, 6.23], [1.37, 2.68, 9.02], [9.69, 3.0, 10.65], [10.06, 6.98, 6.93], [8.9, 0.99, 1.52], [10.28, 9.14, 5.33], [8.48, 5.41, 7.91], [1.25, 6.59, 5.46], [5.36, 3.84, 7.99], [5.22, 7.59, 7.49], [5.96, 8.17, 4.26], [10.61, 5.87, 2.12], [2.28, 3.36, 6.34], [2.35, 5.46, 3.34], [7.51, 2.87, 6.79], [1.8, 8.56, 7.09], [4.98, 3.58, 10.82], [4.07, 7.12, 5.23], [6.6, 5.62, 5.86], [6.0, 0.29, 7.63], [4.57, 3.31, 2.93], [1.85, 0.54, 7.31], [1.11, 4.58, 0.49], [4.43, 4.49, 5.31], [5.19, 7.81, 1.45], [9.21, 5.59, 10.61], [9.45, 3.75, 2.4], [3.26, 4.63, 9.38], [10.42, 2.61, 6.48], [2.06, 2.56, 3.8], [8.47, 9.59, 3.72], [5.91, 9.33, 9.91], [10.35, 0.09, 10.1], [6.3, 5.68, 10.38], [5.0, 2.04, 5.54], [4.04, 10.05, 5.86], [6.79, 10.13, 1.68], [6.95, 0.94, 10.09], [7.87, 7.97, 0.3], [0.85, 1.6, 1.21], [6.88, 2.36, 1.77], [0.76, 5.51, 8.72], [7.64, 5.85, 2.14], [8.83, 0.09, 6.63], [4.66, 1.04, 0.98], [10.03, 7.96, 9.29], [3.19, 9.48, 0.91], [1.8, 7.52, 1.26], [2.39, 0.01, 2.78], [10.67, 0.85, 3.87], [8.23, 2.14, 4.33], [2.75, 8.4, 3.61], [0.21, 9.33, 2.48], [4.89, 10.22, 3.36], [9.16, 5.51, 4.71], [3.59, 5.79, 1.1]], "Sr": [[8.62, 9.94, 8.91], [1.94, 0.38, 10.05], [7.65, 3.59, 9.36], [10.21, 8.02, 0.8], [2.97, 6.19, 7.38], [5.3, 5.84, 3.07], [0.52, 4.28, 4.73]], "Ti": [[5.91, 3.79, 6.31], [3.69, 3.02, 4.51], [8.48, 6.23, 6.27], [8.81, 1.82, 5.98], [1.25, 2.24, 7.24], [9.97, 6.31, 8.76], [5.35, 0.28, 9.24]]}}, "density": {"method": "The volume that VASP's r²SCAN+rVV10 gave after the learned potential's quench.", "known_error": "It was 4% from the measured density (root mean square) in 45 oxide glasses and dense films.", "g_per_cm3": 3.38}, "thermal_conductivity": {"method": "Calculated by the harmonic theory of Allen and Feldman, in r²SCAN+rVV10 without spin, by our plane-wave PAW DFT code. That relaxed the cell's atoms again at its volume, to 0.003 eV/Å, and found its force constants by perturbation theory, at 500 eV and Γ. They were interpolated to 4×4×4 wavevectors, with the long-ranged forces of the Born charges. A mode's diffusivity sums its couplings to the others by the heat flux, and we gave that sum's delta function a Gaussian's standard deviation of 1.3 meV, which is four spacings of the lower half of the modes. The modes have Bose–Einstein statistics, and the structure is frozen at every temperature. Anharmonicity, the long free paths of sound waves, any electrons' heat and a film's interfaces are left out.", "known_error": "It usually reads low, and it failed its check on films. For about 55 bulk oxide glasses at room temperature, it gave a median 0.8 of the measured value, and 0.65 to 1.1 for eight in ten. About a quarter of those were measured as diffusivities, which we multiplied by our own heat capacities. For 19 oxide and nitride films the median was 0.8 too, but that range was 0.5 to 1.6, and it predicted the changes between one laboratory's films no better than assuming none. In–Zn and In–Ga–Zn oxides read 0.45 to 0.75, and no oxide of Hf or Zr could be checked. Other temperatures are nearly unchecked, and the cold values can be much lower still, as Si₃N₄'s was at 100 K.", "at_300_k_w_per_m_k": 1.05, "along_x_y_and_z_at_300_k_w_per_m_k": [1.16, 0.952, 1.03], "by_temperature_w_per_m_k": {"100 K": 0.476, "150 K": 0.691, "200 K": 0.847, "250 K": 0.962, "300 K": 1.05, "400 K": 1.16, "500 K": 1.22, "600 K": 1.26}}, "dielectric_response": {"method": "Perturbation theory in r²SCAN+rVV10 by our DFT code, on a shifted 2×2×2 mesh, with the ions' part from the harmonic modes at Γ. One soft mode can dominate that part in a cell.", "known_error": "These weren't themselves checked against measurements. In 356 oxide cells both constants were a median 2% above those of a method in VASP, whose static constant erred by about 25% against measured oxides. That one was 1.6 to 1.8 times too high for five of nine films with much La or Zr, and only 0.4 to 0.6 of the four highest measured constants, those of Nb₂O₅, SrTa₂O₆, LaLuO₃ and a bismuth borate.", "electronic_dielectric_constant": 3.09, "static_dielectric_constant": 11.0, "mean_born_charges_e": {"Al": 2.75, "O": -1.96, "Sr": 2.5, "Ti": 4.04}}, "run_times": ["r²SCAN+rVV10 relaxation, perturbation theory with a field and Allen–Feldman sums in our DFT code (100 atoms): 482 s on 16 vCPUs (AMD EPYC)."]}